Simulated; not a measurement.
{"formula": "CsSbTeO6", "space_group": "Imma", "property": "refractive index and optical absorption", "method": {"name": "r²SCAN by independent particles, moved to HSE06's gap, without excitons, local fields, phonons or spin–orbit coupling", "program": "dft", "known_error": "In our tests on 54 crystals with direct gaps over 1.2 eV, it missed the refractive index measured below the gap by 3% on average, while Abbe numbers were about a quarter too high, and absorption near the edge was often only half the measured."}, "notes": ["If p, d or f levels of Sb and Te form a band edge, spin–orbit coupling mixes them, which can brighten a weak or forbidden transition, though not one that parity forbids, and can shrink the spread between polarisations.", "The onsets share the error of HSE06's gap. In our tests on 31 oxides and halides of Zn, Cd, Ga, In, Ge, Sn or Sb, HSE06's gap was nearly always narrower than the measured one, by 0.55 eV on average.", "The remaining notes are on the crystal's structure and ground state.", "The gap in r²SCAN is typically 20 to 30% too narrow, by our tests."], "caution": "The crystal's structure or ground state is in some doubt; see the notes after the results.", "structure": {"cell": {"a": 7.211, "b": 7.256, "c": 10.246}, "sites": [["Cs", "4e", 0, 0.25, 0.6241], ["Sb", "4c", 0.25, 0.25, 0.25], ["Te", "4a", 0, 0, 0], ["O", "4e", 0, 0.25, 0.3225], ["O", "4e", 0, 0.25, 0.9316], ["O", "16j", 0.192, 0.0509, 0.1229]], "relaxed_in": "r²SCAN", "starting_structure": "a calculated one from the Materials Project"}, "values": {"refractive_index_at_long_wavelengths": 1.86, "electronic_permittivity": 3.45, "refractive_index_at_589_nm": 1.89, "refractive_index_at_589_nm_by_polarisation": {"along a": 1.9, "along b": 1.89, "along c": 1.89}, "birefringence_at_long_wavelengths": 0.015, "birefringence_at_589_nm": 0.015, "abbe_number": 29, "onset_of_direct_absorption_at_1_per_μm_eV": 3.55, "onset_above_band_gap_eV": 0.93, "onset_of_direct_absorption_at_10_per_μm_eV": 4.63, "direct_absorption_at_589_nm_per_μm": 0, "efficiency_of_an_ideal_solar_cell_0.5_μm_thick_by_direct_absorption_percent": 0.9}, "ground_state": {"method": "r²SCAN", "program": "dft", "energy_above_hull_meV_per_atom": 0, "magnetic_order": "none"}, "notes_on_the_results": {"notes": ["Every transition is moved up by 1.00 eV, which makes the least direct gap 3.00 eV, as in HSE06. The band gap in HSE06 is 2.62 eV, and without phonons nothing is absorbed between the two.", "The transition across r²SCAN's least direct gap, at Γ, is forbidden or nearly so: its Kane energy 2|p|²/m is under 0.01 eV. The first transition at that point whose mean Kane energy is 1 eV or more lies 0.62 eV higher.", "Direct absorption that is under 1 per μm, but can still matter in a thick piece, begins at the least direct gap of 3.00 eV.", "Some polarisation reaches 1 per μm at 3.49 eV, and at 3.67 eV all of them do, a spread of 0.18 eV. By axis, it is first reached at 3.67 eV along a, 3.49 eV along b and 3.58 eV along c.", "Up to 10 eV, the mean ε₂, smoothed by 0.1 eV, has a peak of 1.7 at 7.6 eV.", "Sunlight (AM1.5G) offers 4.8 mA/cm² above the band gap of 2.62 eV, of which a film 500 nm thick on a mirror, with no reflection at its front, absorbs 0.4 by direct transitions. With only the radiative loss of a perfect absorber with that gap, a film's efficiency would be 0.9%. With so indirect a gap a real film also absorbs with a phonon's help, as silicon does, and could be far more efficient.", "The remaining notes are on the crystal's structure and ground state.", "Learned potentials relaxed some other structures of this formula and put them higher, and DFT didn't calculate them, so one may still be lower."]}, "run_times": {"this_property": ["HSE06 single point with band energies (18 atoms, 48 k-points, bands at 5 k-points): 65 s on 16 vCPUs (Intel Xeon).", "r²SCAN single point with independent-particle optics (18 atoms, 72 k-points, 36-point k-mesh for the optics, 133 bands, k·p interpolation between the k-points): 38 s on 4 vCPUs (Intel Xeon).", "r²SCAN single point with independent-particle optics (18 atoms, 72 k-points, 1 k-point for the optics, 27 empty bands): 15 s on 4 vCPUs (Intel Xeon).", "Together these used 21 vCPU-minutes."]}}